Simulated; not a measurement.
{"material": "Nb on F-terminated diamond(111)", "family": "contacts to diamond", "design": {"semiconductor": "diamond", "face": "(111)", "contact": "Nb", "termination": "F"}, "name": "Nb on F-terminated diamond(111)", "semiconductor": "diamond", "semiconductor_face": "(111)", "contact": "Nb", "contact_structure": "bcc", "contact_space_group": "Im-3m", "spin": "none, so any magnetic order is left out", "terminating_element": "F", "segregated_element": null, "method": "Periodic cells of alternating semiconductor and contact, each with two interfaces and its own orientation of the contact, which takes the strain. The learned potential PET-MAD chose each cell's endings and arrangement. Our DFT code then relaxed all but the semiconductor's middle in r²SCAN (PAW, 480 eV). A barrier joins r²SCAN's Fermi level to the bulk's HSE06 band edges through the electrostatic potential in that middle, with spin–orbit coupling in the valence edge. It and the interface energy are means of the cell's two interfaces. The interface energy is against the bulk semiconductor and the strained contact, whose strain energy is the learned potential's, at the chemical potentials given, which are in the middle of any range that is left free, and against the pure element for any added atoms. That with no reservoir has each cell at the potentials that favour it least, of those that the two crystals allow. A relaxation has settled once its forces are under 0.12 eV/Å and the next step promises under 0.03 eV, or once they are under 0.35 eV/Å and two steps have gained under 0.03 eV.", "check_against_measurements": {"summary": "This method failed its comparison with measurements on such contacts. Against published hole barriers of 38 contacts on bare or terminated diamond, it was 0.62 eV off (root mean square), and 0.31 eV too high on average. The difference between two contacts or terminations was 0.66 eV off, which ties with the 0.67 eV of predicting none. Compounds and interface energies are unchecked. That comparison came before terminated faces were made to keep their order, and a rerun of most of those cases was no better. The calculated gap is 5.30 eV, against a measured 5.47 (as quoted by Baumann and Nemanich, Journal of Applied Physics 83, 2072, 1998). So these values are this method's, and aren't known to be a real contact's.", "properties": {}}, "notes": ["the interface energy includes the added atoms' binding, against their own gas or crystal, so it can be negative", "every interface is clean and at 0 K; the search lets the outer 3 to 4 Å of each crystal mix, which for a reactive metal can take up most or all of the contact, as that may be only 11 Å thick", "the search is short and can miss the lowest arrangement, and the barriers have no image lowering or band bending", "the k-mesh is shifted to leave out the zone's centre, so states at a band's very edge aren't sampled; a negative barrier means that the Fermi level lies in the band, and its size is rough", "VASP supplied the band edges' small steps from the k-mesh to the true extrema, and the spin–orbit shift", "each face has one terminating atom for each of its outer atoms, and the search favoured arrangements that keep that layer on it under the contact"], "caution": "Some of these results are doubtful; see the notes after them.", "electron_barrier_eV": 0.82, "hole_barrier_eV": 4.48, "hse06_band_gap_eV": 5.3, "interface_energy_J_per_m2": -3.41, "interface_energy_with_no_reservoir_J_per_m2": -3.41, "values_are": "means over the cells", "cells_without_a_result": 0, "barrier_standard_error_eV": 0.19, "barrier_standard_error_is": "from these cells' scatter", "chemical_potentials_against_the_elements_eV": {"C": 0.0, "Nb": 0.0}, "cells": [{"contact_face": "(110)", "contact_strains_percent": [6.4, 0.4], "area_angstrom2": 49.4, "formula": "C180F18Nb36", "electron_barrier_eV": 0.83, "hole_barrier_eV": 4.47, "interface_energy_J_per_m2": -3.44, "k_mesh": [4, 4, 1], "largest_force_eV_per_angstrom": 0.186, "relaxation_settled": true, "thickest_mixed_layer_angstrom": 0.0, "contact_atoms": 36, "contact_atoms_over_3.6_angstrom_from_the_semiconductors": 36, "structure_from_the_learned_potential": {"lattice_angstrom": [[-1.259, 6.541, 0.0], [-7.553, 0.0, 0.0], [0.203, -3.11, 37.712]], "species": ["Nb", "Nb", "Nb", "Nb", "Nb", "Nb", "Nb", "Nb", "Nb", "Nb", "Nb", "Nb", "F", "F", "F", "F", "F", "F", "F", "F", "F", "C", "C", "C", "C", "C", "C", "C", "C", "C", "C", "C", "C", "C", "C", "C", "C", "C", "C", "C", "C", "C", "C", "C", "C", "C", "C", "C", "C", "C", "C", "C", "C", "C", "C", "C", "C", "C", "C", "C", "C", "C", "C", "C", "C", "C", "C", "C", "C", "C", "C", "C", "C", "C", "C", "C", "C", "C", "C", "C", "C", "C", "C", "C", "C", "C", "C", "C", "C", "C", "C", "C", "C", "C", "C", "C", "C", "C", "C", "C", "C", "C", "C", "C", "C", "C", "C", "C", "C", "C", "C", "C", "C", "C", "C", "C", "C", "C", "C", "C", "C", "C", "C", "C", "C", "C", "C", "C", "C", "C", "C", "C", "C", "C", "C", "C", "C", "C", "C", "C", "C", "C", "C", "C", "C", "C", "C", "C", "C", "C", "C", "C", "C", "C", "C", "C", "C", "C", "C", "C", "C", "C", "C", "C", "C", "C", "C", "C", "C", "C", "C", "C", "C", "C", "C", "C", "C", "C", "C", "C", "C", "C", "C", "C", "C", "C", "C", "C", "C", "C", "C", "C", "C", "C", "C", "C", "C", "C", "C", "C", "C", "F", "F", "F", "F", "F", "F", "F", "F", "F", "Nb", "Nb", "Nb", "Nb", "Nb", "Nb", "Nb", "Nb", "Nb", "Nb", "Nb", "Nb", "Nb", "Nb", "Nb", "Nb", "Nb", "Nb", "Nb", "Nb", "Nb", "Nb", "Nb", "Nb"], "cartesian_positions_angstrom": [[-3.804, 0.549, -16.458], [-4.438, 3.831, -16.456], [-1.707, 2.729, -16.454], [-2.341, 6.006, -16.454], [-6.536, 1.642, -16.443], [-7.164, 4.916, -16.443], [-4.117, 2.192, -14.381], [-2.017, 4.368, -14.368], [-6.231, 0.01, -14.345], [-4.743, 5.467, -14.333], [-6.852, 3.279, -14.334], [-1.402, 1.095, -14.327], [-3.776, 6.539, -11.91], [0.003, 0.002, -11.906], [-5.028, 0.003, -11.908], [-3.768, 2.181, -11.91], [-5.029, 4.368, -11.908], [-2.526, 4.367, -11.913], [-7.553, 4.356, -11.905], [-6.29, 2.173, -11.905], [-1.259, 2.184, -11.908], [-5.04, 0.001, -10.492], [0.001, 0.003, -10.491], [-3.774, 6.54, -10.496], [-5.036, 4.36, -10.495], [-3.776, 2.178, -10.492], [-6.292, 2.183, -10.492], [-1.262, 2.178, -10.492], [-2.518, 4.36, -10.494], [-7.552, 4.359, -10.493], [-3.776, 0.724, -10.021], [-5.035, 2.908, -10.014], [-6.296, 0.728, -10.014], [-7.554, 2.906, -10.015], [-6.294, 5.088, -10.017], [-1.259, 0.729, -10.016], [-3.777, 5.087, -10.02], [-1.26, 5.087, -10.018], [-2.517, 2.907, -10.016], [-5.032, 2.906, -8.458], [-6.294, 5.085, -8.461], [-7.55, 2.907, -8.461], [-3.777, 0.727, -8.464], [-3.776, 5.086, -8.463], [-6.295, 0.727, -8.461], [-1.256, 0.724, -8.462], [-1.259, 5.086, -8.461], [-2.519, 2.904, -8.46], [-6.292, 3.633, -7.951], [-5.036, 1.452, -7.95], [-7.552, 1.453, -7.951], [-7.552, 5.813, -7.954], [-5.035, 5.813, -7.954], [-3.774, 3.633, -7.951], [-2.516, 1.45, -7.952], [-2.519, 5.815, -7.954], [-1.259, 3.632, -7.956], [-6.296, 3.636, -6.41], [-5.034, 5.813, -6.412], [-5.035, 1.454, -6.41], [-7.553, 5.813, -6.414], [-3.776, 3.634, -6.411], [-7.554, 1.453, -6.412], [-2.516, 1.452, -6.412], [-1.258, 3.636, -6.415], [-2.517, 5.816, -6.413], [-2.518, -0.001, -5.9], [-5.035, 4.36, -5.901], [-6.293, 6.541, -5.9], [-3.775, 2.18, -5.9], [-6.294, 2.181, -5.9], [-7.551, -0.001, -5.903], [-2.517, 4.362, -5.906], [-7.554, 4.361, -5.9], [-1.259, 2.181, -5.902], [-3.777, 6.543, -4.363], [-5.035, 4.364, -4.362], [-3.775, 2.182, -4.362], [-6.294, 6.542, -4.36], [-7.553, -0.001, -4.362], [-2.519, 4.362, -4.366], [-6.295, 2.181, -4.362], [-7.553, 4.361, -4.36], [-1.259, 2.179, -4.363], [-5.035, 2.909, -3.85], [-6.293, 5.089, -3.85], [-6.294, 0.728, -3.851], [-2.515, 2.908, -3.851], [-3.776, 5.09, -3.85], [-3.777, 0.727, -3.85], [-7.555, 2.907, -3.85], [-1.262, 5.086, -3.851], [-1.259, 0.726, -3.85], [-5.036, 2.907, -2.313], [-6.294, 5.088, -2.313], [-6.294, 0.727, -2.313], [-2.518, 2.907, -2.313], [-3.777, 5.088, -2.313], [-3.777, 0.727, -2.313], [-7.553, 2.907, -2.313], [-1.259, 5.088, -2.313], [-1.259, 0.727, -2.313], [-3.777, 3.634, -1.799], [-5.036, 5.814, -1.799], [-5.036, 1.454, -1.799], [-1.259, 3.634, -1.799], [-2.518, 5.814, -1.799], [-2.518, 1.454, -1.799], [-6.294, 3.634, -1.799], [-7.553, 5.814, -1.799], [-7.553, 1.454, -1.799], [-3.777, 3.634, -0.257], [-5.036, 5.814, -0.257], [-5.036, 1.454, -0.257], [-1.259, 3.634, -0.257], [-2.518, 5.814, -0.257], [-2.518, 1.454, -0.257], [-6.294, 3.634, -0.257], [-7.553, 5.814, -0.257], [-7.553, 1.454, -0.257], [-2.518, 4.361, 0.257], [-2.518, 0.0, 0.257], [-3.777, 2.18, 0.257], [-7.553, 4.361, 0.257], [0.0, 0.0, 0.257], [-1.259, 2.18, 0.257], [-5.036, 4.361, 0.257], [-5.036, 0.0, 0.257], [-6.294, 2.18, 0.257], [-2.518, 4.361, 1.799], [-2.518, 0.0, 1.799], [-3.777, 2.18, 1.799], [-7.553, 4.361, 1.799], [0.0, 0.0, 1.799], [-1.259, 2.18, 1.799], [-5.036, 4.361, 1.799], [-5.036, 0.0, 1.799], [-6.294, 2.18, 1.799], [-1.259, 5.088, 2.313], [-1.259, 0.727, 2.313], [-2.518, 2.907, 2.313], [-6.294, 5.088, 2.313], [-6.294, 0.727, 2.313], [-7.553, 2.907, 2.313], [-3.777, 5.088, 2.313], [-3.777, 0.727, 2.313], [-5.036, 2.907, 2.313], [-1.261, 5.087, 3.851], [-1.261, 0.725, 3.849], [-2.519, 2.907, 3.848], [-6.299, 5.086, 3.851], [-6.297, 0.721, 3.85], [-7.555, 2.905, 3.852], [-3.778, 5.086, 3.848], [-3.778, 0.725, 3.849], [-5.039, 2.904, 3.849], [-3.781, 3.631, 4.36], [-6.296, 3.632, 4.361], [-2.52, 5.812, 4.36], [-1.261, 3.634, 4.359], [-7.554, 1.451, 4.361], [-5.039, 1.452, 4.361], [-7.555, 5.81, 4.364], [-5.038, 5.811, 4.36], [-2.52, 1.454, 4.362], [-6.3, 3.632, 5.901], [-3.779, 3.633, 5.903], [-5.036, 1.454, 5.905], [-1.263, 3.631, 5.902], [-7.553, 1.451, 5.903], [-2.521, 1.451, 5.907], [-2.52, 5.81, 5.903], [-5.04, 5.812, 5.903], [-7.558, 5.812, 5.906], [-6.295, 2.18, 6.413], [-6.298, 6.54, 6.413], [-3.778, 2.181, 6.417], [-1.26, 2.176, 6.415], [-7.558, 4.358, 6.414], [-0.004, -0.002, 6.416], [-2.521, 4.357, 6.42], [-5.04, 4.357, 6.412], [-2.52, -0.005, 6.416], [-0.004, 0.001, 7.968], [-1.262, 2.175, 7.967], [-6.298, 2.179, 7.964], [-3.778, 2.178, 7.969], [-6.298, 6.542, 7.967], [-3.781, 6.536, 7.97], [-7.557, 4.358, 7.966], [-5.041, 4.355, 7.965], [-2.521, 4.36, 7.974], [-2.518, 2.904, 8.444], [-1.265, 0.721, 8.446], [-6.297, 0.728, 8.446], [-3.779, 0.725, 8.447], [-7.557, 2.903, 8.445], [-1.259, 5.088, 8.445], [-3.784, 5.083, 8.448], [-6.298, 5.086, 8.444], [-5.039, 2.904, 8.445], [-6.289, 0.724, 9.858], [-7.555, 2.91, 9.856], [-1.268, 0.705, 9.857], [-2.518, 2.909, 9.861], [-3.775, 0.711, 9.863], [-1.266, 5.09, 9.863], [-6.294, 5.088, 9.86], [-3.779, 5.09, 9.866], [-5.035, 2.912, 9.859], [-2.78, 6.145, 12.25], [-4.843, 3.987, 12.255], [-6.963, 1.795, 12.267], [-7.587, 5.066, 12.275], [-2.133, 2.884, 12.298], [-4.23, 0.709, 12.301], [-6.646, 0.159, 14.374], [-7.272, 3.435, 14.374], [-2.451, 4.525, 14.386], [-1.818, 1.246, 14.385], [-5.172, 5.611, 14.386], [-4.546, 2.349, 14.386], [-4.862, 3.981, 16.672], [-7.59, 5.071, 16.675], [-2.766, 6.162, 16.671], [-4.235, 0.71, 16.678], [-6.961, 1.8, 16.673], [-2.134, 2.888, 16.679], [-5.178, 5.62, 18.967], [-6.646, 0.167, 18.974], [-1.818, 1.257, 18.969], [-4.547, 2.347, 18.976], [-7.275, 3.438, 18.971], [-2.449, 4.527, 18.974]]}, "structure_relaxed_in_r2scan": {"lattice_angstrom": [[-1.259, 6.541, 0.0], [-7.553, 0.0, 0.0], [0.224, -3.099, 39.848]], "species": ["Nb", "Nb", "Nb", "Nb", "Nb", "Nb", "Nb", "Nb", "Nb", "Nb", "Nb", "Nb", "F", "F", "F", "F", "F", "F", "F", "F", "F", "C", "C", "C", "C", "C", "C", "C", "C", "C", "C", "C", "C", "C", "C", "C", "C", "C", "C", "C", "C", "C", "C", "C", "C", "C", "C", "C", "C", "C", "C", "C", "C", "C", "C", "C", "C", "C", "C", "C", "C", "C", "C", "C", "C", "C", "C", "C", "C", "C", "C", "C", "C", "C", "C", "C", "C", "C", "C", "C", "C", "C", "C", "C", "C", "C", "C", "C", "C", "C", "C", "C", "C", "C", "C", "C", "C", "C", "C", "C", "C", "C", "C", "C", "C", "C", "C", "C", "C", "C", "C", "C", "C", "C", "C", "C", "C", "C", "C", "C", "C", "C", "C", "C", "C", "C", "C", "C", "C", "C", "C", "C", "C", "C", "C", "C", "C", "C", "C", "C", "C", "C", "C", "C", "C", "C", "C", "C", "C", "C", "C", "C", "C", "C", "C", "C", "C", "C", "C", "C", "C", "C", "C", "C", "C", "C", "C", "C", "C", "C", "C", "C", "C", "C", "C", "C", "C", "C", "C", "C", "C", "C", "C", "C", "C", "C", "C", "C", "C", "C", "C", "C", "C", "C", "C", "C", "C", "C", "C", "C", "C", "F", "F", "F", "F", "F", "F", "F", "F", "F", "Nb", "Nb", "Nb", "Nb", "Nb", "Nb", "Nb", "Nb", "Nb", "Nb", "Nb", "Nb", "Nb", "Nb", "Nb", "Nb", "Nb", "Nb", "Nb", "Nb", "Nb", "Nb", "Nb", "Nb"], "cartesian_positions_angstrom": [[-3.82, 0.541, -17.715], [-4.449, 3.811, -17.72], [-1.72, 2.722, -17.714], [-2.348, 5.993, -17.72], [-6.548, 1.63, -17.719], [-7.176, 4.902, -17.713], [-4.128, 2.18, -15.623], [-2.019, 4.362, -15.618], [-6.223, 0.001, -15.612], [-4.776, 5.442, -15.621], [-6.875, 3.261, -15.611], [-1.416, 1.079, -15.617], [-3.769, 6.548, -11.888], [-0.001, -0.007, -11.891], [-5.049, -0.001, -11.887], [-3.77, 2.182, -11.89], [-5.037, 4.351, -11.89], [-2.52, 4.366, -11.89], [-7.548, 4.371, -11.891], [-6.288, 2.182, -11.889], [-1.27, 2.177, -11.89], [-5.039, 0.002, -10.526], [0.002, -0.0, -10.53], [-3.774, 6.544, -10.526], [-5.035, 4.36, -10.529], [-3.775, 2.18, -10.529], [-6.296, 2.184, -10.527], [-1.26, 2.181, -10.528], [-2.52, 4.364, -10.53], [-7.552, 4.362, -10.53], [-3.777, 0.726, -10.024], [-5.034, 2.907, -10.027], [-6.296, 0.73, -10.024], [-7.556, 2.909, -10.024], [-6.293, 5.088, -10.027], [-1.255, 0.728, -10.027], [-3.778, 5.09, -10.024], [-1.258, 5.087, -10.027], [-2.518, 2.911, -10.026], [-5.036, 2.907, -8.48], [-6.295, 5.088, -8.479], [-7.553, 2.908, -8.477], [-3.776, 0.728, -8.478], [-3.777, 5.09, -8.478], [-6.294, 0.727, -8.478], [-1.26, 0.728, -8.479], [-1.258, 5.089, -8.48], [-2.518, 2.909, -8.48], [-6.293, 3.635, -7.964], [-5.036, 1.454, -7.964], [-7.554, 1.454, -7.965], [-7.553, 5.815, -7.965], [-5.036, 5.815, -7.964], [-3.778, 3.635, -7.965], [-2.518, 1.455, -7.963], [-2.517, 5.816, -7.965], [-1.259, 3.635, -7.966], [-6.294, 3.635, -6.424], [-5.035, 5.816, -6.423], [-5.034, 1.454, -6.424], [-7.552, 5.816, -6.425], [-3.777, 3.635, -6.424], [-7.552, 1.455, -6.424], [-2.517, 1.455, -6.422], [-1.257, 3.635, -6.425], [-2.518, 5.816, -6.424], [-2.518, 0.001, -5.908], [-5.035, 4.362, -5.909], [-6.294, 6.543, -5.909], [-3.776, 2.181, -5.908], [-6.293, 2.181, -5.91], [-7.553, 0.001, -5.91], [-2.517, 4.361, -5.91], [-7.553, 4.362, -5.91], [-1.258, 2.182, -5.909], [-3.777, 6.543, -4.368], [-5.035, 4.362, -4.368], [-3.776, 2.18, -4.367], [-6.293, 6.542, -4.368], [-7.553, 0.001, -4.369], [-2.518, 4.361, -4.369], [-6.294, 2.181, -4.368], [-7.552, 4.361, -4.368], [-1.259, 2.182, -4.368], [-5.035, 2.908, -3.854], [-6.294, 5.088, -3.853], [-6.294, 0.727, -3.854], [-2.518, 2.907, -3.853], [-3.777, 5.089, -3.854], [-3.777, 0.727, -3.852], [-7.552, 2.907, -3.854], [-1.259, 5.088, -3.854], [-1.259, 0.728, -3.854], [-5.036, 2.907, -2.313], [-6.294, 5.088, -2.313], [-6.294, 0.727, -2.313], [-2.518, 2.907, -2.313], [-3.777, 5.088, -2.313], [-3.777, 0.727, -2.313], [-7.553, 2.907, -2.313], [-1.259, 5.088, -2.313], [-1.259, 0.727, -2.313], [-3.777, 3.634, -1.799], [-5.036, 5.814, -1.799], [-5.036, 1.454, -1.799], [-1.259, 3.634, -1.799], [-2.518, 5.814, -1.799], [-2.518, 1.454, -1.799], [-6.294, 3.634, -1.799], [-7.553, 5.814, -1.799], [-7.553, 1.454, -1.799], [-3.777, 3.634, -0.257], [-5.036, 5.814, -0.257], [-5.036, 1.454, -0.257], [-1.259, 3.634, -0.257], [-2.518, 5.814, -0.257], [-2.518, 1.454, -0.257], [-6.294, 3.634, -0.257], [-7.553, 5.814, -0.257], [-7.553, 1.454, -0.257], [-2.518, 4.361, 0.257], [-2.518, 0.0, 0.257], [-3.777, 2.18, 0.257], [-7.553, 4.361, 0.257], [0.0, 0.0, 0.257], [-1.259, 2.18, 0.257], [-5.036, 4.361, 0.257], [-5.036, 0.0, 0.257], [-6.294, 2.18, 0.257], [-2.518, 4.361, 1.799], [-2.518, 0.0, 1.799], [-3.777, 2.18, 1.799], [-7.553, 4.361, 1.799], [0.0, 0.0, 1.799], [-1.259, 2.18, 1.799], [-5.036, 4.361, 1.799], [-5.036, 0.0, 1.799], [-6.294, 2.18, 1.799], [-1.259, 5.088, 2.313], [-1.259, 0.727, 2.313], [-2.518, 2.907, 2.313], [-6.294, 5.088, 2.313], [-6.294, 0.727, 2.313], [-7.553, 2.907, 2.313], [-3.777, 5.088, 2.313], [-3.777, 0.727, 2.313], [-5.036, 2.907, 2.313], [-1.26, 5.088, 3.854], [-1.258, 0.728, 3.853], [-2.518, 2.906, 3.854], [-6.294, 5.088, 3.852], [-6.295, 0.726, 3.854], [-7.553, 2.908, 3.854], [-3.778, 5.089, 3.853], [-3.776, 0.726, 3.851], [-5.035, 2.907, 3.856], [-3.776, 3.636, 4.367], [-6.294, 3.636, 4.368], [-2.519, 5.816, 4.367], [-1.26, 3.634, 4.368], [-7.554, 1.454, 4.368], [-5.034, 1.451, 4.367], [-7.553, 5.813, 4.366], [-5.036, 5.815, 4.365], [-2.519, 1.452, 4.365], [-6.294, 3.633, 5.905], [-3.776, 3.636, 5.904], [-5.036, 1.454, 5.905], [-1.259, 3.634, 5.906], [-7.552, 1.454, 5.906], [-2.519, 1.452, 5.902], [-2.518, 5.816, 5.905], [-5.036, 5.815, 5.901], [-7.553, 5.812, 5.903], [-6.294, 2.18, 6.418], [-6.295, 6.54, 6.417], [-3.776, 2.181, 6.416], [-1.259, 2.179, 6.417], [-7.552, 4.36, 6.417], [0.002, -0.0, 6.417], [-2.518, 4.362, 6.418], [-5.037, 4.362, 6.416], [-2.52, 0.0, 6.419], [0.002, 0.0, 7.965], [-1.258, 2.181, 7.967], [-6.295, 2.181, 7.964], [-3.778, 2.183, 7.965], [-6.296, 6.54, 7.967], [-3.776, 6.539, 7.966], [-7.554, 4.358, 7.964], [-5.036, 4.361, 7.964], [-2.516, 4.361, 7.965], [-2.517, 2.907, 8.468], [-1.258, 0.726, 8.466], [-6.293, 0.728, 8.467], [-3.777, 0.728, 8.466], [-7.551, 2.906, 8.468], [-1.257, 5.087, 8.467], [-3.776, 5.086, 8.467], [-6.296, 5.085, 8.467], [-5.037, 2.909, 8.466], [-6.293, 0.734, 9.828], [-7.551, 2.906, 9.83], [-1.252, 0.73, 9.829], [-2.522, 2.903, 9.832], [-3.772, 0.732, 9.831], [-1.257, 5.088, 9.83], [-6.296, 5.077, 9.829], [-3.777, 5.088, 9.83], [-5.042, 2.911, 9.828], [-2.739, 6.169, 13.365], [-4.83, 3.99, 13.376], [-6.938, 1.81, 13.368], [-7.597, 5.064, 13.369], [-2.134, 2.884, 13.366], [-4.235, 0.702, 13.379], [-6.635, 0.166, 15.462], [-7.264, 3.437, 15.469], [-2.436, 4.527, 15.462], [-1.807, 1.257, 15.468], [-5.165, 5.617, 15.472], [-4.535, 2.346, 15.465], [-4.856, 3.974, 17.722], [-7.573, 5.081, 17.728], [-2.755, 6.156, 17.722], [-4.216, 0.72, 17.728], [-6.953, 1.794, 17.722], [-2.116, 2.901, 17.727], [-5.171, 5.613, 19.865], [-6.633, 0.175, 19.87], [-1.817, 1.25, 19.864], [-4.534, 2.355, 19.872], [-7.27, 3.432, 19.864], [-2.439, 4.534, 19.871]]}}, {"contact_face": "(110)", "contact_strains_percent": [1.7, -6.6], "area_angstrom2": 43.9, "formula": "C144F16Nb36", "electron_barrier_eV": 1.05, "hole_barrier_eV": 4.25, "interface_energy_J_per_m2": -3.6, "k_mesh": [6, 4, 1], "largest_force_eV_per_angstrom": 0.103, "relaxation_settled": true, "thickest_mixed_layer_angstrom": 0.0, "contact_atoms": 36, "contact_atoms_over_3.6_angstrom_from_the_semiconductors": 36, "structure_from_the_learned_potential": {"lattice_angstrom": [[0.0, 4.361, 0.0], [-10.071, 0.0, 0.0], [1.643, 2.158, 36.751]], "species": ["Nb", "Nb", "Nb", "Nb", "Nb", "Nb", "Nb", "Nb", "Nb", "Nb", "Nb", "Nb", "F", "F", "F", "F", "F", "F", "F", "F", "C", "C", "C", "C", "C", "C", "C", "C", "C", "C", "C", "C", "C", "C", "C", "C", "C", "C", "C", "C", "C", "C", "C", "C", "C", "C", "C", "C", "C", "C", "C", "C", "C", "C", "C", "C", "C", "C", "C", "C", "C", "C", "C", "C", "C", "C", "C", "C", "C", "C", "C", "C", "C", "C", "C", "C", "C", "C", "C", "C", "C", "C", "C", "C", "C", "C", "C", "C", "C", "C", "C", "C", "C", "C", "C", "C", "C", "C", "C", "C", "C", "C", "C", "C", "C", "C", "C", "C", "C", "C", "C", "C", "C", "C", "C", "C", "C", "C", "C", "C", "C", "C", "C", "C", "C", "C", "C", "C", "C", "C", "C", "C", "C", "C", "C", "C", "C", "C", "C", "C", "C", "C", "C", "C", "C", "C", "C", "C", "C", "C", "C", "C", "C", "C", "C", "C", "C", "C", "C", "C", "C", "C", "C", "C", "F", "F", "F", "F", "F", "F", "F", "F", "Nb", "Nb", "Nb", "Nb", "Nb", "Nb", "Nb", "Nb", "Nb", "Nb", "Nb", "Nb", "Nb", "Nb", "Nb", "Nb", "Nb", "Nb", "Nb", "Nb", "Nb", "Nb", "Nb", "Nb"], "cartesian_positions_angstrom": [[-2.498, 0.733, -14.69], [-4.18, 2.914, -14.686], [-0.816, 2.914, -14.687], [-5.861, 0.734, -14.674], [-9.207, 0.734, -14.675], [-7.534, 2.914, -14.669], [-7.531, 0.736, -12.379], [-5.81, 2.916, -12.377], [-2.497, 2.913, -12.366], [-4.138, 0.733, -12.363], [-9.252, 2.916, -12.381], [-0.855, 0.733, -12.366], [-2.518, 2.912, -9.879], [-1.242, 0.733, -9.872], [-3.78, 0.736, -9.869], [-10.054, 2.917, -9.867], [-5.038, 2.909, -9.857], [-6.292, 0.734, -9.842], [-8.799, 0.722, -9.841], [-7.546, 2.917, -9.833], [-2.52, 2.907, -8.458], [-3.78, 0.726, -8.452], [-1.251, 0.727, -8.453], [-5.041, 2.906, -8.445], [-10.063, 2.907, -8.448], [-6.298, 0.725, -8.439], [-8.805, 0.726, -8.438], [-7.55, 2.905, -8.436], [-2.515, 1.453, -7.984], [-3.778, 3.634, -7.976], [-1.259, 3.634, -7.977], [0.006, 1.452, -7.968], [-5.036, 1.452, -7.97], [-8.806, 3.632, -7.962], [-6.294, 3.632, -7.959], [-7.551, 1.453, -7.955], [-1.258, 3.632, -6.418], [-2.517, 1.452, -6.42], [0.001, 1.453, -6.418], [-3.773, 3.632, -6.417], [-5.032, 1.453, -6.415], [-8.812, 3.633, -6.412], [-6.291, 3.633, -6.409], [-7.552, 1.454, -6.407], [-1.256, 2.179, -5.907], [-2.516, -0.002, -5.908], [-3.776, 2.18, -5.907], [-8.814, 2.178, -5.9], [0.0, 4.362, -5.904], [-5.032, -0.002, -5.903], [-6.292, 2.178, -5.899], [-7.552, 4.359, -5.898], [-1.257, 2.178, -4.366], [-2.515, -0.001, -4.366], [-3.775, 2.179, -4.367], [-8.811, 2.178, -4.364], [-5.035, 4.36, -4.363], [0.001, -0.001, -4.364], [-6.292, 2.179, -4.362], [-7.551, 4.36, -4.359], [-3.775, 0.726, -3.854], [-5.034, 2.906, -3.853], [-1.257, 0.726, -3.851], [-2.516, 2.904, -3.854], [-8.81, 0.728, -3.85], [0.004, 2.906, -3.852], [-6.291, 0.728, -3.852], [-7.552, 2.905, -3.852], [-3.777, 0.727, -2.313], [-5.036, 2.907, -2.313], [-1.259, 0.727, -2.313], [-2.518, 2.907, -2.313], [-8.812, 0.727, -2.313], [0.0, 2.907, -2.313], [-6.294, 0.727, -2.313], [-7.553, 2.907, -2.313], [-2.518, 1.454, -1.799], [-3.777, 3.634, -1.799], [0.0, 1.454, -1.799], [-1.259, 3.634, -1.799], [-7.553, 1.454, -1.799], [-8.812, 3.634, -1.799], [-5.036, 1.454, -1.799], [-6.294, 3.634, -1.799], [-2.518, 1.454, -0.257], [-3.777, 3.634, -0.257], [0.0, 1.454, -0.257], [-1.259, 3.634, -0.257], [-7.553, 1.454, -0.257], [-8.812, 3.634, -0.257], [-5.036, 1.454, -0.257], [-6.294, 3.634, -0.257], [-1.259, 2.18, 0.257], [-2.518, 4.361, 0.257], [-8.812, 2.18, 0.257], [0.0, 4.361, 0.257], [-6.294, 2.18, 0.257], [-7.553, 4.361, 0.257], [-3.777, 2.18, 0.257], [-5.036, 4.361, 0.257], [-1.259, 2.18, 1.799], [-2.518, 4.361, 1.799], [-8.812, 2.18, 1.799], [0.0, 4.361, 1.799], [-6.294, 2.18, 1.799], [-7.553, 4.361, 1.799], [-3.777, 2.18, 1.799], [-5.036, 4.361, 1.799], [0.0, 2.907, 2.313], [-1.259, 0.727, 2.313], [-7.553, 2.907, 2.313], [-8.812, 0.727, 2.313], [-5.036, 2.907, 2.313], [-6.294, 0.727, 2.313], [-2.518, 2.907, 2.313], [-3.777, 0.727, 2.313], [0.002, 2.902, 3.849], [-1.259, 0.724, 3.854], [-7.553, 2.905, 3.849], [-8.814, 0.724, 3.859], [-5.034, 2.902, 3.852], [-6.295, 0.725, 3.855], [-2.514, 2.905, 3.852], [-3.776, 0.725, 3.849], [-6.295, 3.63, 4.364], [0.0, 1.451, 4.366], [-5.036, 1.45, 4.365], [-2.518, 1.452, 4.36], [-8.811, 3.628, 4.365], [-3.775, 3.632, 4.36], [-1.253, 3.631, 4.362], [-7.555, 1.454, 4.368], [-2.516, 1.45, 5.898], [-3.772, 3.63, 5.9], [-6.291, 3.626, 5.908], [-5.035, 1.449, 5.905], [-10.07, 1.45, 5.905], [-8.81, 3.629, 5.906], [-1.251, 3.632, 5.899], [-7.553, 1.448, 5.911], [-3.776, 2.176, 6.411], [-2.512, -0.005, 6.408], [-1.258, 2.177, 6.412], [-5.032, 4.355, 6.416], [-10.066, 4.358, 6.416], [-8.81, 2.175, 6.418], [-7.55, 4.357, 6.42], [-6.295, 2.173, 6.421], [-3.765, 2.174, 7.959], [-2.516, -0.01, 7.958], [-1.26, 2.175, 7.961], [-0.0, 4.354, 7.969], [-5.028, -0.006, 7.97], [-8.813, 2.17, 7.976], [-6.289, 2.17, 7.98], [-7.549, 4.353, 7.981], [-3.768, 0.722, 8.44], [-2.514, 2.899, 8.436], [-1.262, 0.722, 8.44], [-5.022, 2.899, 8.443], [-0.006, 2.898, 8.441], [-6.286, 0.716, 8.453], [-8.814, 0.717, 8.452], [-7.553, 2.898, 8.452], [-2.514, 2.903, 9.831], [-3.768, 0.731, 9.844], [-1.254, 0.73, 9.848], [-0.01, 2.913, 9.855], [-5.02, 2.897, 9.864], [-8.811, 0.722, 9.874], [-6.283, 0.714, 9.874], [-7.547, 2.909, 9.878], [-5.94, 0.714, 12.343], [-4.273, 2.893, 12.354], [-0.828, 2.891, 12.36], [-9.226, 0.713, 12.349], [-7.582, 2.894, 12.348], [-2.551, 0.71, 12.361], [-2.541, 2.891, 14.653], [-4.214, 0.711, 14.656], [-0.868, 0.71, 14.66], [-5.896, 2.891, 14.668], [-9.26, 2.891, 14.671], [-7.578, 0.711, 14.673], [-2.539, 0.708, 17.142], [-4.212, 2.888, 17.14], [-5.89, 0.708, 17.14], [-7.573, 2.888, 17.143], [-9.257, 0.708, 17.144], [-0.865, 2.888, 17.143], [-4.22, 0.707, 19.596], [-5.893, 2.887, 19.595], [-7.566, 0.707, 19.595], [-9.246, 2.887, 19.595], [-0.859, 0.707, 19.594], [-2.542, 2.887, 19.596]]}, "structure_relaxed_in_r2scan": {"lattice_angstrom": [[0.0, 4.361, 0.0], [-10.071, 0.0, 0.0], [1.621, 2.136, 39.159]], "species": ["Nb", "Nb", "Nb", "Nb", "Nb", "Nb", "Nb", "Nb", "Nb", "Nb", "Nb", "Nb", "F", "F", "F", "F", "F", "F", "F", "F", "C", "C", "C", "C", "C", "C", "C", "C", "C", "C", "C", "C", "C", "C", "C", "C", "C", "C", "C", "C", "C", "C", "C", "C", "C", "C", "C", "C", "C", "C", "C", "C", "C", "C", "C", "C", "C", "C", "C", "C", "C", "C", "C", "C", "C", "C", "C", "C", "C", "C", "C", "C", "C", "C", "C", "C", "C", "C", "C", "C", "C", "C", "C", "C", "C", "C", "C", "C", "C", "C", "C", "C", "C", "C", "C", "C", "C", "C", "C", "C", "C", "C", "C", "C", "C", "C", "C", "C", "C", "C", "C", "C", "C", "C", "C", "C", "C", "C", "C", "C", "C", "C", "C", "C", "C", "C", "C", "C", "C", "C", "C", "C", "C", "C", "C", "C", "C", "C", "C", "C", "C", "C", "C", "C", "C", "C", "C", "C", "C", "C", "C", "C", "C", "C", "C", "C", "C", "C", "C", "C", "C", "C", "C", "C", "F", "F", "F", "F", "F", "F", "F", "F", "Nb", "Nb", "Nb", "Nb", "Nb", "Nb", "Nb", "Nb", "Nb", "Nb", "Nb", "Nb", "Nb", "Nb", "Nb", "Nb", "Nb", "Nb", "Nb", "Nb", "Nb", "Nb", "Nb", "Nb"], "cartesian_positions_angstrom": [[-2.492, 0.754, -16.092], [-4.174, 2.935, -16.09], [-0.81, 2.935, -16.088], [-5.853, 0.755, -16.083], [-9.202, 0.755, -16.082], [-7.528, 2.935, -16.079], [-7.532, 0.754, -13.761], [-5.84, 2.934, -13.768], [-2.497, 2.935, -13.767], [-4.158, 0.754, -13.772], [-9.222, 2.934, -13.765], [-0.832, 0.754, -13.771], [-2.516, 2.906, -9.835], [-1.256, 0.726, -9.835], [-3.777, 0.726, -9.834], [-10.071, 2.908, -9.834], [-5.039, 2.907, -9.833], [-6.296, 0.728, -9.833], [-8.811, 0.73, -9.833], [-7.553, 2.912, -9.833], [-2.518, 2.906, -8.474], [-3.777, 0.727, -8.473], [-1.258, 0.726, -8.474], [-5.036, 2.907, -8.472], [-10.071, 2.907, -8.473], [-6.295, 0.726, -8.473], [-8.811, 0.726, -8.472], [-7.554, 2.907, -8.472], [-2.517, 1.452, -7.97], [-3.776, 3.634, -7.972], [-1.26, 3.634, -7.972], [0.0, 1.453, -7.97], [-5.036, 1.453, -7.97], [-8.812, 3.634, -7.97], [-6.295, 3.634, -7.971], [-7.553, 1.454, -7.97], [-1.258, 3.634, -6.425], [-2.518, 1.453, -6.424], [-0.0, 1.454, -6.424], [-3.777, 3.634, -6.425], [-5.035, 1.454, -6.424], [-8.812, 3.635, -6.424], [-6.294, 3.634, -6.425], [-7.554, 1.454, -6.424], [-1.259, 2.181, -5.91], [-2.518, -0.001, -5.91], [-3.776, 2.18, -5.91], [-8.812, 2.181, -5.91], [-0.0, 4.361, -5.91], [-5.036, 0.0, -5.91], [-6.294, 2.18, -5.911], [-7.553, 4.361, -5.91], [-1.259, 2.18, -4.368], [-2.518, -0.0, -4.368], [-3.777, 2.18, -4.368], [-8.813, 2.181, -4.368], [-5.036, 4.361, -4.368], [0.0, 0.001, -4.368], [-6.294, 2.18, -4.369], [-7.554, 4.36, -4.368], [-3.776, 0.726, -3.854], [-5.035, 2.907, -3.854], [-1.259, 0.727, -3.854], [-2.518, 2.907, -3.854], [-8.812, 0.727, -3.854], [-0.0, 2.908, -3.854], [-6.295, 0.727, -3.854], [-7.553, 2.907, -3.854], [-3.777, 0.727, -2.313], [-5.036, 2.907, -2.313], [-1.259, 0.727, -2.313], [-2.518, 2.907, -2.313], [-8.812, 0.727, -2.313], [0.0, 2.907, -2.313], [-6.294, 0.727, -2.313], [-7.553, 2.907, -2.313], [-2.518, 1.454, -1.799], [-3.777, 3.634, -1.799], [0.0, 1.454, -1.799], [-1.259, 3.634, -1.799], [-7.553, 1.454, -1.799], [-8.812, 3.634, -1.799], [-5.036, 1.454, -1.799], [-6.294, 3.634, -1.799], [-2.518, 1.454, -0.257], [-3.777, 3.634, -0.257], [0.0, 1.454, -0.257], [-1.259, 3.634, -0.257], [-7.553, 1.454, -0.257], [-8.812, 3.634, -0.257], [-5.036, 1.454, -0.257], [-6.294, 3.634, -0.257], [-1.259, 2.18, 0.257], [-2.518, 4.361, 0.257], [-8.812, 2.18, 0.257], [0.0, 4.361, 0.257], [-6.294, 2.18, 0.257], [-7.553, 4.361, 0.257], [-3.777, 2.18, 0.257], [-5.036, 4.361, 0.257], [-1.259, 2.18, 1.799], [-2.518, 4.361, 1.799], [-8.812, 2.18, 1.799], [0.0, 4.361, 1.799], [-6.294, 2.18, 1.799], [-7.553, 4.361, 1.799], [-3.777, 2.18, 1.799], [-5.036, 4.361, 1.799], [0.0, 2.907, 2.313], [-1.259, 0.727, 2.313], [-7.553, 2.907, 2.313], [-8.812, 0.727, 2.313], [-5.036, 2.907, 2.313], [-6.294, 0.727, 2.313], [-2.518, 2.907, 2.313], [-3.777, 0.727, 2.313], [0.0, 2.908, 3.853], [-1.259, 0.728, 3.854], [-7.553, 2.907, 3.853], [-8.812, 0.727, 3.854], [-5.036, 2.907, 3.854], [-6.294, 0.727, 3.854], [-2.517, 2.909, 3.854], [-3.776, 0.727, 3.854], [-6.294, 3.634, 4.368], [0.001, 1.454, 4.368], [-5.035, 1.453, 4.368], [-2.517, 1.455, 4.368], [-8.811, 3.634, 4.368], [-3.777, 3.634, 4.368], [-1.258, 3.635, 4.369], [-7.553, 1.454, 4.369], [-2.518, 1.454, 5.91], [-3.776, 3.635, 5.91], [-6.294, 3.634, 5.91], [-5.035, 1.454, 5.91], [-10.071, 1.454, 5.91], [-8.811, 3.634, 5.91], [-1.259, 3.635, 5.911], [-7.553, 1.454, 5.911], [-3.776, 2.181, 6.424], [-2.518, 0.001, 6.425], [-1.259, 2.181, 6.424], [-5.035, 4.361, 6.425], [-10.07, 4.361, 6.425], [-8.812, 2.181, 6.425], [-7.553, 4.361, 6.426], [-6.294, 2.18, 6.427], [-3.776, 2.181, 7.97], [-2.518, -0.001, 7.97], [-1.259, 2.18, 7.969], [-0.001, 4.361, 7.971], [-5.034, 0.001, 7.97], [-8.812, 2.181, 7.971], [-6.294, 2.181, 7.972], [-7.553, 4.362, 7.972], [-3.775, 0.727, 8.471], [-2.517, 2.907, 8.47], [-1.26, 0.727, 8.472], [-5.034, 2.908, 8.472], [-0.001, 2.907, 8.471], [-6.293, 0.727, 8.473], [-8.813, 0.727, 8.473], [-7.553, 2.908, 8.474], [-2.517, 2.907, 9.833], [-3.775, 0.724, 9.833], [-1.259, 0.72, 9.834], [-0.005, 2.907, 9.834], [-5.033, 2.906, 9.836], [-8.815, 0.724, 9.837], [-6.293, 0.729, 9.837], [-7.552, 2.91, 9.838], [-5.907, 0.71, 13.466], [-4.225, 2.893, 13.457], [-0.855, 2.892, 13.456], [-9.243, 0.711, 13.468], [-7.574, 2.889, 13.453], [-2.54, 0.712, 13.465], [-2.542, 2.891, 15.767], [-4.219, 0.711, 15.77], [-0.864, 0.711, 15.769], [-5.897, 2.891, 15.772], [-9.257, 2.891, 15.771], [-7.577, 0.71, 15.774], [-2.544, 0.711, 18.206], [-4.222, 2.892, 18.209], [-5.9, 0.711, 18.209], [-7.578, 2.891, 18.209], [-9.259, 0.711, 18.208], [-0.867, 2.892, 18.207], [-4.225, 0.711, 20.641], [-5.902, 2.892, 20.642], [-7.578, 0.711, 20.643], [-9.258, 2.892, 20.642], [-0.868, 0.711, 20.641], [-2.547, 2.892, 20.639]]}}, {"contact_face": "(110)", "contact_strains_percent": [6.7, -6.6], "area_angstrom2": 38.4, "formula": "C126F14Nb30", "electron_barrier_eV": 1.1, "hole_barrier_eV": 4.19, "interface_energy_J_per_m2": -3.52, "k_mesh": [6, 4, 1], "largest_force_eV_per_angstrom": 0.255, "relaxation_settled": true, "thickest_mixed_layer_angstrom": 0.0, "contact_atoms": 30, "contact_atoms_over_3.6_angstrom_from_the_semiconductors": 30, "structure_from_the_learned_potential": {"lattice_angstrom": [[0.0, 4.361, 0.0], [-8.812, -2.18, 0.0], [-1.257, -0.01, 36.45]], "species": ["Nb", "Nb", "Nb", "Nb", "Nb", "Nb", "Nb", "Nb", "Nb", "Nb", "F", "F", "F", "F", "F", "F", "F", "C", "C", "C", "C", "C", "C", "C", "C", "C", "C", "C", "C", "C", "C", "C", "C", "C", "C", "C", "C", "C", "C", "C", "C", "C", "C", "C", "C", "C", "C", "C", "C", "C", "C", "C", "C", "C", "C", "C", "C", "C", "C", "C", "C", "C", "C", "C", "C", "C", "C", "C", "C", "C", "C", "C", "C", "C", "C", "C", "C", "C", "C", "C", "C", "C", "C", "C", "C", "C", "C", "C", "C", "C", "C", "C", "C", "C", "C", "C", "C", "C", "C", "C", "C", "C", "C", "C", "C", "C", "C", "C", "C", "C", "C", "C", "C", "C", "C", "C", "C", "C", "C", "C", "C", "C", "C", "C", "C", "C", "C", "C", "C", "C", "C", "C", "C", "C", "C", "C", "C", "C", "C", "C", "C", "C", "C", "F", "F", "F", "F", "F", "F", "F", "Nb", "Nb", "Nb", "Nb", "Nb", "Nb", "Nb", "Nb", "Nb", "Nb", "Nb", "Nb", "Nb", "Nb", "Nb", "Nb", "Nb", "Nb", "Nb", "Nb"], "cartesian_positions_angstrom": [[-8.546, -1.45, -14.62], [-1.502, 2.911, -14.621], [-6.78, 0.731, -14.604], [-3.267, 0.731, -14.604], [-5.023, 2.912, -14.596], [-3.208, 2.912, -12.354], [-1.47, 0.728, -12.35], [-5.026, 0.733, -12.362], [-8.58, 0.728, -12.352], [-6.84, -1.45, -12.354], [0.002, 2.912, -9.877], [-7.543, -1.45, -9.87], [-1.251, 0.722, -9.874], [-2.53, 2.908, -9.867], [-6.29, 0.722, -9.848], [-5.028, 2.905, -9.85], [-3.774, 0.738, -9.85], [-7.547, -1.454, -8.453], [-1.258, 0.726, -8.451], [-8.804, 0.727, -8.456], [-2.522, 2.904, -8.45], [-6.288, 0.723, -8.443], [-5.031, 2.907, -8.448], [-3.782, 0.727, -8.444], [-8.807, -0.726, -7.981], [-1.256, 3.63, -7.984], [-7.547, 1.453, -7.975], [-2.52, 1.451, -7.973], [-6.289, -0.731, -7.969], [-3.776, -0.727, -7.968], [-5.038, 1.455, -7.964], [0.0, 1.453, -6.423], [-7.55, 1.457, -6.421], [-1.259, 3.631, -6.424], [-2.515, 1.452, -6.418], [-6.295, -0.722, -6.419], [-5.036, 1.456, -6.417], [-3.774, -0.724, -6.418], [-7.555, 0.003, -5.912], [-1.257, 2.178, -5.908], [-2.514, -0.002, -5.906], [-0.001, -0.001, -5.915], [-3.775, 2.183, -5.909], [-6.294, 2.186, -5.907], [-5.034, 0.003, -5.905], [-7.558, 0.004, -4.368], [-1.256, 2.182, -4.366], [-3.77, 2.18, -4.366], [-0.002, 0.003, -4.372], [-2.515, -0.0, -4.364], [-5.035, -0.0, -4.363], [-6.295, 2.184, -4.365], [-5.03, 2.905, -3.853], [-2.513, 2.908, -3.852], [-3.774, 0.726, -3.852], [-8.813, 0.732, -3.854], [-1.258, 0.728, -3.853], [-6.296, 0.728, -3.855], [-7.556, -1.451, -3.855], [-5.036, 2.907, -2.313], [-2.518, 2.907, -2.313], [-3.777, 0.727, -2.313], [-8.812, 0.727, -2.313], [-1.259, 0.727, -2.313], [-6.294, 0.727, -2.313], [-7.553, -1.454, -2.313], [-3.777, -0.727, -1.799], [-1.259, 3.634, -1.799], [-2.518, 1.454, -1.799], [-7.553, 1.454, -1.799], [0.0, 1.454, -1.799], [-5.036, 1.454, -1.799], [-6.294, -0.727, -1.799], [-3.777, -0.727, -0.257], [-1.259, 3.634, -0.257], [-2.518, 1.454, -0.257], [-7.553, 1.454, -0.257], [0.0, 1.454, -0.257], [-5.036, 1.454, -0.257], [-6.294, -0.727, -0.257], [-2.518, 0.0, 0.257], [0.0, 4.361, 0.257], [-1.259, 2.18, 0.257], [-6.294, 2.18, 0.257], [-7.553, 0.0, 0.257], [-3.777, 2.18, 0.257], [-5.036, 0.0, 0.257], [-2.518, 0.0, 1.799], [0.0, 4.361, 1.799], [-1.259, 2.18, 1.799], [-6.294, 2.18, 1.799], [-7.553, 0.0, 1.799], [-3.777, 2.18, 1.799], [-5.036, 0.0, 1.799], [-1.259, 0.727, 2.313], [-7.553, -1.454, 2.313], [-8.812, 0.727, 2.313], [-5.036, 2.907, 2.313], [-6.294, 0.727, 2.313], [-2.518, 2.907, 2.313], [-3.777, 0.727, 2.313], [-1.261, 0.725, 3.853], [-7.554, -1.452, 3.852], [-8.811, 0.727, 3.854], [-5.037, 2.904, 3.854], [-6.295, 0.727, 3.851], [-2.52, 2.907, 3.855], [-3.775, 0.724, 3.853], [-8.814, -0.728, 4.362], [-6.294, -0.725, 4.363], [-7.552, 1.454, 4.364], [-5.034, 1.449, 4.363], [-2.518, 1.452, 4.364], [-1.26, 3.633, 4.363], [-3.778, -0.728, 4.362], [-6.301, -0.73, 5.904], [-7.556, 1.454, 5.907], [-5.035, 1.453, 5.905], [-0.003, 1.451, 5.903], [-2.521, 1.457, 5.908], [-1.263, 3.632, 5.908], [-3.777, -0.726, 5.904], [-6.295, 2.178, 6.413], [-7.559, -0.0, 6.414], [-0.005, 4.36, 6.417], [-3.778, 2.182, 6.423], [-5.039, -0.003, 6.412], [-1.258, 2.178, 6.422], [-2.519, 0.002, 6.422], [-6.296, 2.181, 7.96], [-7.552, 0.001, 7.965], [-5.043, -0.001, 7.964], [-0.0, 4.359, 7.974], [-3.78, 2.178, 7.978], [-1.258, 2.178, 7.982], [-2.525, -0.003, 7.981], [-7.551, -1.453, 8.441], [-6.296, 0.729, 8.443], [-5.04, 2.907, 8.443], [0.005, 2.905, 8.448], [-2.521, 2.903, 8.453], [-3.787, 0.723, 8.449], [-1.262, 0.722, 8.451], [-6.298, 0.736, 9.844], [-7.544, -1.449, 9.847], [-5.043, 2.916, 9.85], [-8.812, 0.734, 9.863], [-3.796, 0.728, 9.864], [-2.527, 2.906, 9.875], [-1.26, 0.724, 9.874], [-4.487, 0.724, 12.328], [-1.046, 0.726, 12.325], [-8.123, 0.725, 12.33], [-2.752, 2.905, 12.331], [-6.299, -1.458, 12.342], [-6.29, 0.722, 14.576], [-8.047, -1.458, 14.583], [-4.533, 2.903, 14.586], [-1.0, 2.903, 14.597], [-2.768, 0.723, 14.598], [-8.04, 0.719, 17.016], [-0.992, 0.719, 17.017], [-2.761, 2.9, 17.017], [-4.526, 0.719, 17.016], [-6.284, -1.461, 17.016], [-0.99, 2.898, 19.411], [-2.759, 0.718, 19.411], [-4.524, 2.898, 19.414], [-6.281, 0.718, 19.414], [-8.039, -1.463, 19.414]]}, "structure_relaxed_in_r2scan": {"lattice_angstrom": [[0.0, 4.361, 0.0], [-8.812, -2.18, 0.0], [-1.26, -0.016, 39.248]], "species": ["Nb", "Nb", "Nb", "Nb", "Nb", "Nb", "Nb", "Nb", "Nb", "Nb", "F", "F", "F", "F", "F", "F", "F", "C", "C", "C", "C", "C", "C", "C", "C", "C", "C", "C", "C", "C", "C", "C", "C", "C", "C", "C", "C", "C", "C", "C", "C", "C", "C", "C", "C", "C", "C", "C", "C", "C", "C", "C", "C", "C", "C", "C", "C", "C", "C", "C", "C", "C", "C", "C", "C", "C", "C", "C", "C", "C", "C", "C", "C", "C", "C", "C", "C", "C", "C", "C", "C", "C", "C", "C", "C", "C", "C", "C", "C", "C", "C", "C", "C", "C", "C", "C", "C", "C", "C", "C", "C", "C", "C", "C", "C", "C", "C", "C", "C", "C", "C", "C", "C", "C", "C", "C", "C", "C", "C", "C", "C", "C", "C", "C", "C", "C", "C", "C", "C", "C", "C", "C", "C", "C", "C", "C", "C", "C", "C", "C", "C", "C", "C", "F", "F", "F", "F", "F", "F", "F", "Nb", "Nb", "Nb", "Nb", "Nb", "Nb", "Nb", "Nb", "Nb", "Nb", "Nb", "Nb", "Nb", "Nb", "Nb", "Nb", "Nb", "Nb", "Nb", "Nb"], "cartesian_positions_angstrom": [[-8.534, -1.455, -16.136], [-1.484, 2.907, -16.136], [-6.771, 0.726, -16.135], [-3.247, 0.726, -16.135], [-5.009, 2.906, -16.134], [-3.245, 2.906, -13.854], [-1.486, 0.725, -13.856], [-5.009, 0.727, -13.85], [-8.532, 0.728, -13.855], [-6.772, -1.453, -13.854], [-0.0, 2.913, -9.833], [-7.548, -1.455, -9.832], [-1.26, 0.717, -9.834], [-2.523, 2.912, -9.836], [-6.294, 0.725, -9.833], [-5.03, 2.91, -9.835], [-3.782, 0.725, -9.832], [-7.553, -1.454, -8.473], [-1.259, 0.726, -8.476], [-8.813, 0.725, -8.476], [-2.52, 2.907, -8.477], [-6.293, 0.728, -8.474], [-5.035, 2.908, -8.476], [-3.777, 0.728, -8.474], [-8.813, -0.728, -7.969], [-1.26, 3.633, -7.973], [-7.554, 1.452, -7.971], [-2.517, 1.454, -7.97], [-6.294, -0.726, -7.97], [-3.777, -0.725, -7.97], [-5.035, 1.456, -7.969], [0.002, 1.454, -6.422], [-7.55, 1.454, -6.423], [-1.26, 3.634, -6.425], [-2.521, 1.454, -6.422], [-6.294, -0.725, -6.422], [-5.036, 1.453, -6.422], [-3.779, -0.727, -6.423], [-7.552, 0.001, -5.907], [-1.259, 2.18, -5.911], [-2.519, -0.0, -5.911], [0.0, -0.001, -5.912], [-3.779, 2.181, -5.908], [-6.293, 2.182, -5.908], [-5.036, 0.001, -5.907], [-7.553, -0.001, -4.366], [-1.258, 2.18, -4.369], [-3.776, 2.181, -4.367], [-0.001, -0.0, -4.37], [-2.519, 0.0, -4.369], [-5.038, 0.0, -4.366], [-6.294, 2.182, -4.368], [-5.035, 2.907, -3.854], [-2.516, 2.908, -3.854], [-3.778, 0.727, -3.854], [-8.811, 0.727, -3.854], [-1.26, 0.726, -3.854], [-6.296, 0.729, -3.853], [-7.554, -1.455, -3.854], [-5.036, 2.907, -2.313], [-2.518, 2.907, -2.313], [-3.777, 0.727, -2.313], [-8.812, 0.727, -2.313], [-1.259, 0.727, -2.313], [-6.294, 0.727, -2.313], [-7.553, -1.454, -2.313], [-3.777, -0.727, -1.799], [-1.259, 3.634, -1.799], [-2.518, 1.454, -1.799], [-7.553, 1.454, -1.799], [0.0, 1.454, -1.799], [-5.036, 1.454, -1.799], [-6.294, -0.727, -1.799], [-3.777, -0.727, -0.257], [-1.259, 3.634, -0.257], [-2.518, 1.454, -0.257], [-7.553, 1.454, -0.257], [0.0, 1.454, -0.257], [-5.036, 1.454, -0.257], [-6.294, -0.727, -0.257], [-2.518, 0.0, 0.257], [0.0, 4.361, 0.257], [-1.259, 2.18, 0.257], [-6.294, 2.18, 0.257], [-7.553, 0.0, 0.257], [-3.777, 2.18, 0.257], [-5.036, 0.0, 0.257], [-2.518, 0.0, 1.799], [0.0, 4.361, 1.799], [-1.259, 2.18, 1.799], [-6.294, 2.18, 1.799], [-7.553, 0.0, 1.799], [-3.777, 2.18, 1.799], [-5.036, 0.0, 1.799], [-1.259, 0.727, 2.313], [-7.553, -1.454, 2.313], [-8.812, 0.727, 2.313], [-5.036, 2.907, 2.313], [-6.294, 0.727, 2.313], [-2.518, 2.907, 2.313], [-3.777, 0.727, 2.313], [-1.258, 0.725, 3.854], [-7.552, -1.456, 3.854], [-8.81, 0.724, 3.854], [-5.034, 2.905, 3.854], [-6.292, 0.726, 3.854], [-2.516, 2.904, 3.854], [-3.775, 0.725, 3.854], [-8.811, -0.729, 4.368], [-6.293, -0.728, 4.365], [-7.552, 1.451, 4.368], [-5.033, 1.452, 4.368], [-2.517, 1.451, 4.369], [-1.258, 3.632, 4.367], [-3.775, -0.729, 4.366], [-6.292, -0.728, 5.906], [-7.55, 1.454, 5.909], [-5.034, 1.451, 5.908], [-0.0, 1.453, 5.909], [-2.516, 1.452, 5.91], [-1.258, 3.632, 5.909], [-3.775, -0.73, 5.907], [-6.291, 2.18, 6.421], [-7.552, -0.001, 6.419], [0.001, 4.359, 6.422], [-3.776, 2.178, 6.422], [-5.033, -0.003, 6.421], [-1.259, 2.179, 6.426], [-2.518, -0.003, 6.422], [-6.297, 2.181, 7.97], [-7.554, 0.002, 7.968], [-5.032, -0.001, 7.969], [-0.003, 4.36, 7.972], [-3.774, 2.182, 7.971], [-1.26, 2.18, 7.975], [-2.518, -0.0, 7.97], [-7.556, -1.452, 8.474], [-6.292, 0.726, 8.474], [-5.036, 2.906, 8.474], [-0.001, 2.906, 8.477], [-2.516, 2.909, 8.477], [-3.775, 0.728, 8.475], [-1.261, 0.727, 8.476], [-6.288, 0.732, 9.833], [-7.557, -1.448, 9.833], [-5.033, 2.903, 9.833], [-8.825, 0.726, 9.836], [-3.779, 0.722, 9.834], [-2.516, 2.905, 9.833], [-1.255, 0.737, 9.833], [-4.506, 0.712, 13.648], [-0.982, 0.708, 13.644], [-8.033, 0.707, 13.659], [-2.74, 2.891, 13.664], [-6.266, -1.472, 13.656], [-6.268, 0.71, 15.939], [-8.03, -1.472, 15.938], [-4.508, 2.891, 15.939], [-0.98, 2.889, 15.938], [-2.744, 0.71, 15.938], [-8.031, 0.71, 18.324], [-0.982, 0.71, 18.322], [-2.744, 2.89, 18.326], [-4.507, 0.71, 18.322], [-6.27, -1.47, 18.325], [-0.981, 2.891, 20.732], [-2.745, 0.71, 20.733], [-4.508, 2.891, 20.733], [-6.269, 0.71, 20.735], [-8.032, -1.47, 20.733]]}}, {"contact_face": "(100)", "contact_strains_percent": [-3.0, -6.6], "area_angstrom2": 49.4, "formula": "C162F18Nb40", "electron_barrier_eV": 0.29, "hole_barrier_eV": 5.01, "interface_energy_J_per_m2": -3.08, "rough_electron_barriers_at_the_semiconductors_upper_and_lower_faces_from_the_field_in_its_middle_eV": [0.24, 0.34], "k_mesh": [6, 2, 1], "largest_force_eV_per_angstrom": 0.171, "relaxation_settled": false, "thickest_mixed_layer_angstrom": 0.0, "contact_atoms": 40, "contact_atoms_over_3.6_angstrom_from_the_semiconductors": 40, "structure_from_the_learned_potential": {"lattice_angstrom": [[0.0, 4.361, 0.0], [-11.33, -2.18, 0.0], [0.969, 2.178, 36.116]], "species": ["Nb", "Nb", "Nb", "Nb", "Nb", "Nb", "Nb", "Nb", "Nb", "Nb", "F", "F", "F", "F", "F", "F", "F", "F", "F", "C", "C", "C", "C", "C", "C", "C", "C", "C", "C", "C", "C", "C", "C", "C", "C", "C", "C", "C", "C", "C", "C", "C", "C", "C", "C", "C", "C", "C", "C", "C", "C", "C", "C", "C", "C", "C", "C", "C", "C", "C", "C", "C", "C", "C", "C", "C", "C", "C", "C", "C", "C", "C", "C", "C", "C", "C", "C", "C", "C", "C", "C", "C", "C", "C", "C", "C", "C", "C", "C", "C", "C", "C", "C", "C", "C", "C", "C", "C", "C", "C", "C", "C", "C", "C", "C", "C", "C", "C", "C", "C", "C", "C", "C", "C", "C", "C", "C", "C", "C", "C", "C", "C", "C", "C", "C", "C", "C", "C", "C", "C", "C", "C", "C", "C", "C", "C", "C", "C", "C", "C", "C", "C", "C", "C", "C", "C", "C", "C", "C", "C", "C", "C", "C", "C", "C", "C", "C", "C", "C", "C", "C", "C", "C", "C", "C", "C", "C", "C", "C", "C", "C", "C", "C", "C", "C", "C", "C", "C", "C", "C", "C", "F", "F", "F", "F", "F", "F", "F", "F", "F", "Nb", "Nb", "Nb", "Nb", "Nb", "Nb", "Nb", "Nb", "Nb", "Nb", "Nb", "Nb", "Nb", "Nb", "Nb", "Nb", "Nb", "Nb", "Nb", "Nb", "Nb", "Nb", "Nb", "Nb", "Nb", "Nb", "Nb", "Nb", "Nb", "Nb"], "cartesian_positions_angstrom": [[-8.082, 1.804, -13.684], [-10.348, -0.382, -13.68], [-5.82, -0.374, -13.685], [-3.553, 1.798, -13.681], [-1.287, 3.994, -13.676], [-8.084, -0.375, -12.04], [-5.815, 1.813, -12.039], [-10.347, 1.791, -12.032], [-3.555, -0.391, -12.032], [-1.284, 1.823, -12.029], [-5.032, 2.918, -9.872], [-2.51, 2.904, -9.87], [-8.806, 0.742, -9.874], [-11.33, 0.71, -9.871], [-6.312, 0.727, -9.867], [-7.545, 2.888, -9.87], [-10.08, -1.432, -9.862], [-1.254, 0.716, -9.856], [-3.768, 0.726, -9.852], [-5.037, 2.905, -8.444], [-2.517, 2.907, -8.443], [-6.297, 0.732, -8.443], [-8.816, 0.73, -8.445], [-1.26, 0.73, -8.439], [-7.555, 2.913, -8.445], [-11.329, 0.729, -8.442], [-3.778, 0.722, -8.437], [-10.071, -1.451, -8.442], [-3.776, -0.732, -7.972], [-5.035, 1.452, -7.968], [-1.259, 3.634, -7.971], [-8.812, -0.723, -7.971], [-0.0, 1.455, -7.971], [-7.556, 1.459, -7.975], [-2.52, 1.453, -7.97], [-6.295, -0.725, -7.974], [-10.074, 1.458, -7.971], [-5.036, 1.452, -6.412], [-1.26, 3.634, -6.414], [-8.813, -0.726, -6.415], [-3.777, -0.73, -6.415], [-7.557, 1.454, -6.419], [-10.072, 1.454, -6.415], [-2.52, 1.452, -6.413], [-0.002, 1.456, -6.416], [-6.296, -0.726, -6.418], [-7.554, 0.001, -5.904], [-3.776, 2.18, -5.902], [-10.072, 0.001, -5.904], [-8.813, 2.181, -5.904], [-5.036, -0.003, -5.906], [-2.519, -0.001, -5.904], [-1.261, 2.18, -5.905], [-0.0, 0.002, -5.903], [-6.297, 2.18, -5.906], [-2.519, 0.002, -4.362], [-5.036, 0.002, -4.363], [-1.26, 2.18, -4.363], [-3.776, 2.183, -4.36], [-8.813, 2.177, -4.361], [-10.072, -0.003, -4.362], [-7.554, -0.002, -4.361], [-11.332, -2.182, -4.362], [-6.294, 2.181, -4.363], [-5.036, 2.909, -3.852], [-2.516, 2.91, -3.852], [-3.778, 0.728, -3.852], [-0.001, 2.906, -3.851], [-1.259, 0.727, -3.852], [-8.813, 0.724, -3.85], [-10.073, -1.456, -3.851], [-6.296, 0.727, -3.851], [-7.554, -1.456, -3.851], [-5.036, 2.907, -2.313], [-2.518, 2.907, -2.313], [-3.777, 0.727, -2.313], [0.0, 2.907, -2.313], [-1.259, 0.727, -2.313], [-8.812, 0.727, -2.313], [-10.071, -1.454, -2.313], [-6.294, 0.727, -2.313], [-7.553, -1.454, -2.313], [-3.777, -0.727, -1.799], [-1.259, 3.634, -1.799], [-2.518, 1.454, -1.799], [-10.071, 1.454, -1.799], [0.0, 1.454, -1.799], [-7.553, 1.454, -1.799], [-8.812, -0.727, -1.799], [-5.036, 1.454, -1.799], [-6.294, -0.727, -1.799], [-3.777, -0.727, -0.257], [-1.259, 3.634, -0.257], [-2.518, 1.454, -0.257], [-10.071, 1.454, -0.257], [0.0, 1.454, -0.257], [-7.553, 1.454, -0.257], [-8.812, -0.727, -0.257], [-5.036, 1.454, -0.257], [-6.294, -0.727, -0.257], [-2.518, 0.0, 0.257], [0.0, 4.361, 0.257], [-1.259, 2.18, 0.257], [-8.812, 2.18, 0.257], [-10.071, 0.0, 0.257], [-6.294, 2.18, 0.257], [-7.553, 0.0, 0.257], [-3.777, 2.18, 0.257], [-5.036, 0.0, 0.257], [-2.518, 0.0, 1.799], [0.0, 4.361, 1.799], [-1.259, 2.18, 1.799], [-8.812, 2.18, 1.799], [-10.071, 0.0, 1.799], [-6.294, 2.18, 1.799], [-7.553, 0.0, 1.799], [-3.777, 2.18, 1.799], [-5.036, 0.0, 1.799], [-1.259, 0.727, 2.313], [-10.071, -1.454, 2.313], [0.0, 2.907, 2.313], [-7.553, -1.454, 2.313], [-8.812, 0.727, 2.313], [-5.036, 2.907, 2.313], [-6.294, 0.727, 2.313], [-2.518, 2.907, 2.313], [-3.777, 0.727, 2.313], [-1.261, 0.726, 3.851], [-10.071, -1.456, 3.852], [-0.001, 2.906, 3.852], [-7.554, -1.452, 3.852], [-8.81, 0.724, 3.852], [-5.038, 2.909, 3.852], [-6.294, 0.729, 3.851], [-2.52, 2.907, 3.852], [-3.777, 0.725, 3.852], [-6.296, -0.724, 4.363], [-8.813, -0.729, 4.366], [-10.069, 1.45, 4.361], [-1.26, 3.632, 4.362], [-3.778, -0.728, 4.362], [-7.554, 1.455, 4.36], [-2.518, 1.453, 4.362], [-11.33, -0.729, 4.362], [-5.035, 1.455, 4.362], [-3.778, 3.635, 5.905], [-8.813, -0.729, 5.909], [-1.262, 3.634, 5.905], [-11.329, -0.73, 5.905], [-10.074, 1.452, 5.905], [-2.518, 1.454, 5.904], [-5.034, 1.45, 5.904], [-7.554, 1.452, 5.904], [-6.297, -0.731, 5.905], [-2.519, 0.001, 6.416], [-1.259, 2.179, 6.413], [-3.777, 2.181, 6.414], [-0.003, -0.002, 6.416], [-10.071, -0.002, 6.419], [-8.814, 2.177, 6.416], [-7.553, -0.001, 6.418], [-5.037, -0.003, 6.414], [-6.294, 2.175, 6.416], [-3.779, 2.182, 7.969], [-2.522, 0.004, 7.973], [-11.33, -2.184, 7.972], [-1.26, 2.177, 7.969], [-10.07, -0.004, 7.975], [-8.814, 2.182, 7.972], [-7.558, 0.0, 7.976], [-6.297, 2.176, 7.974], [-5.041, -0.002, 7.969], [-5.04, 2.905, 8.437], [-2.518, 2.91, 8.436], [-7.556, -1.454, 8.442], [-3.783, 0.728, 8.44], [-8.815, 0.732, 8.446], [0.0, 2.901, 8.44], [-10.073, -1.458, 8.448], [-1.259, 0.725, 8.442], [-6.297, 0.723, 8.446], [-2.509, 2.89, 9.854], [-5.047, 2.916, 9.855], [-7.556, 2.893, 9.863], [-8.811, 0.713, 9.869], [0.006, 2.912, 9.858], [-3.782, 0.727, 9.869], [-10.077, -1.442, 9.873], [-1.25, 0.722, 9.87], [-6.286, 0.741, 9.872], [-4.877, 1.768, 12.022], [-0.337, 1.772, 12.028], [-2.609, -0.37, 12.028], [-7.141, -0.376, 12.033], [-9.41, 1.789, 12.039], [-2.604, 1.796, 13.671], [-0.338, 3.959, 13.678], [-4.872, -0.404, 13.673], [-7.139, 1.791, 13.678], [-9.402, -0.395, 13.684], [-7.134, -0.393, 15.431], [-4.868, 1.785, 15.426], [-0.337, 1.786, 15.432], [-9.401, 1.786, 15.436], [-2.603, -0.392, 15.426], [-9.394, -0.391, 17.206], [-7.127, 1.79, 17.202], [-2.595, 1.79, 17.2], [-0.331, 3.97, 17.204], [-4.86, -0.391, 17.198], [-0.323, 1.795, 18.916], [-9.387, 1.794, 18.915], [-4.854, 1.794, 18.908], [-2.588, -0.386, 18.911], [-7.12, -0.387, 18.91], [-2.585, 1.799, 20.684], [-0.319, 3.981, 20.688], [-7.117, 1.798, 20.679], [-4.85, -0.382, 20.678], [-9.383, -0.382, 20.685]]}, "structure_relaxed_in_r2scan": {"lattice_angstrom": [[0.0, 4.361, 0.0], [-11.33, -2.18, 0.0], [0.955, 2.335, 38.814]], "species": ["Nb", "Nb", "Nb", "Nb", "Nb", "Nb", "Nb", "Nb", "Nb", "Nb", "F", "F", "F", "F", "F", "F", "F", "F", "F", "C", "C", "C", "C", "C", "C", "C", "C", "C", "C", "C", "C", "C", "C", "C", "C", "C", "C", "C", "C", "C", "C", "C", "C", "C", "C", "C", "C", "C", "C", "C", "C", "C", "C", "C", "C", "C", "C", "C", "C", "C", "C", "C", "C", "C", "C", "C", "C", "C", "C", "C", "C", "C", "C", "C", "C", "C", "C", "C", "C", "C", "C", "C", "C", "C", "C", "C", "C", "C", "C", "C", "C", "C", "C", "C", "C", "C", "C", "C", "C", "C", "C", "C", "C", "C", "C", "C", "C", "C", "C", "C", "C", "C", "C", "C", "C", "C", "C", "C", "C", "C", "C", "C", "C", "C", "C", "C", "C", "C", "C", "C", "C", "C", "C", "C", "C", "C", "C", "C", "C", "C", "C", "C", "C", "C", "C", "C", "C", "C", "C", "C", "C", "C", "C", "C", "C", "C", "C", "C", "C", "C", "C", "C", "C", "C", "C", "C", "C", "C", "C", "C", "C", "C", "C", "C", "C", "C", "C", "C", "C", "C", "C", "F", "F", "F", "F", "F", "F", "F", "F", "F", "Nb", "Nb", "Nb", "Nb", "Nb", "Nb", "Nb", "Nb", "Nb", "Nb", "Nb", "Nb", "Nb", "Nb", "Nb", "Nb", "Nb", "Nb", "Nb", "Nb", "Nb", "Nb", "Nb", "Nb", "Nb", "Nb", "Nb", "Nb", "Nb", "Nb"], "cartesian_positions_angstrom": [[-8.088, 1.748, -15.208], [-10.358, -0.432, -15.165], [-5.83, -0.438, -15.248], [-3.572, 1.74, -15.223], [-1.303, 3.922, -15.174], [-7.979, -0.363, -13.55], [-5.814, 1.808, -13.524], [-10.306, 1.815, -13.582], [-3.676, -0.386, -13.548], [-1.384, 1.787, -13.585], [-5.035, 2.91, -9.834], [-2.517, 2.907, -9.835], [-8.817, 0.721, -9.834], [-11.326, 0.727, -9.835], [-6.29, 0.723, -9.832], [-7.548, 2.904, -9.831], [-10.07, -1.455, -9.835], [-1.26, 0.729, -9.833], [-3.775, 0.725, -9.834], [-5.036, 2.906, -8.471], [-2.518, 2.907, -8.472], [-6.293, 0.727, -8.469], [-8.811, 0.726, -8.471], [-1.258, 0.727, -8.47], [-7.552, 2.905, -8.468], [-11.33, 0.728, -8.471], [-3.775, 0.725, -8.47], [-10.07, -1.453, -8.471], [-3.778, -0.729, -7.968], [-5.034, 1.453, -7.968], [-1.26, 3.634, -7.97], [-8.811, -0.728, -7.968], [0.001, 1.454, -7.969], [-7.552, 1.451, -7.967], [-2.518, 1.454, -7.97], [-6.294, -0.727, -7.97], [-10.07, 1.453, -7.971], [-5.034, 1.453, -6.421], [-1.26, 3.634, -6.422], [-8.813, -0.727, -6.422], [-3.776, -0.726, -6.421], [-7.553, 1.453, -6.421], [-10.071, 1.453, -6.424], [-2.518, 1.454, -6.422], [-0.0, 1.453, -6.422], [-6.294, -0.728, -6.423], [-7.553, -0.001, -5.908], [-3.776, 2.181, -5.907], [-10.072, 0.0, -5.908], [-8.813, 2.18, -5.908], [-5.036, -0.001, -5.908], [-2.518, 0.0, -5.908], [-1.259, 2.18, -5.908], [-0.0, -0.001, -5.909], [-6.294, 2.18, -5.908], [-2.519, -0.0, -4.367], [-5.034, -0.001, -4.367], [-1.259, 2.18, -4.366], [-3.777, 2.181, -4.366], [-8.813, 2.181, -4.367], [-10.071, 0.0, -4.367], [-7.553, -0.0, -4.368], [-11.33, -2.18, -4.368], [-6.294, 2.178, -4.367], [-5.036, 2.906, -3.854], [-2.518, 2.907, -3.854], [-3.777, 0.727, -3.853], [-0.0, 2.908, -3.854], [-1.26, 0.726, -3.854], [-8.812, 0.727, -3.854], [-10.072, -1.453, -3.854], [-6.294, 0.725, -3.854], [-7.553, -1.454, -3.854], [-5.036, 2.907, -2.313], [-2.518, 2.907, -2.313], [-3.777, 0.727, -2.313], [0.0, 2.907, -2.313], [-1.259, 0.727, -2.313], [-8.812, 0.727, -2.313], [-10.071, -1.454, -2.313], [-6.294, 0.727, -2.313], [-7.553, -1.454, -2.313], [-3.777, -0.727, -1.799], [-1.259, 3.634, -1.799], [-2.518, 1.454, -1.799], [-10.071, 1.454, -1.799], [0.0, 1.454, -1.799], [-7.553, 1.454, -1.799], [-8.812, -0.727, -1.799], [-5.036, 1.454, -1.799], [-6.294, -0.727, -1.799], [-3.777, -0.727, -0.257], [-1.259, 3.634, -0.257], [-2.518, 1.454, -0.257], [-10.071, 1.454, -0.257], [0.0, 1.454, -0.257], [-7.553, 1.454, -0.257], [-8.812, -0.727, -0.257], [-5.036, 1.454, -0.257], [-6.294, -0.727, -0.257], [-2.518, 0.0, 0.257], [0.0, 4.361, 0.257], [-1.259, 2.18, 0.257], [-8.812, 2.18, 0.257], [-10.071, 0.0, 0.257], [-6.294, 2.18, 0.257], [-7.553, 0.0, 0.257], [-3.777, 2.18, 0.257], [-5.036, 0.0, 0.257], [-2.518, 0.0, 1.799], [0.0, 4.361, 1.799], [-1.259, 2.18, 1.799], [-8.812, 2.18, 1.799], [-10.071, 0.0, 1.799], [-6.294, 2.18, 1.799], [-7.553, 0.0, 1.799], [-3.777, 2.18, 1.799], [-5.036, 0.0, 1.799], [-1.259, 0.727, 2.313], [-10.071, -1.454, 2.313], [0.0, 2.907, 2.313], [-7.553, -1.454, 2.313], [-8.812, 0.727, 2.313], [-5.036, 2.907, 2.313], [-6.294, 0.727, 2.313], [-2.518, 2.907, 2.313], [-3.777, 0.727, 2.313], [-1.256, 0.726, 3.853], [-10.069, -1.454, 3.853], [0.001, 2.907, 3.853], [-7.552, -1.455, 3.853], [-8.812, 0.726, 3.853], [-5.036, 2.907, 3.853], [-6.294, 0.726, 3.853], [-2.517, 2.906, 3.853], [-3.775, 0.725, 3.853], [-6.294, -0.727, 4.365], [-8.81, -0.728, 4.365], [-10.07, 1.453, 4.364], [-1.258, 3.633, 4.365], [-3.777, -0.729, 4.364], [-7.553, 1.452, 4.364], [-2.516, 1.452, 4.364], [-11.328, -0.727, 4.364], [-5.034, 1.453, 4.363], [-3.775, 3.633, 5.904], [-8.811, -0.728, 5.905], [-1.259, 3.633, 5.905], [-11.329, -0.727, 5.904], [-10.07, 1.453, 5.904], [-2.516, 1.453, 5.903], [-5.035, 1.453, 5.903], [-7.552, 1.452, 5.904], [-6.294, -0.727, 5.905], [-2.518, 0.0, 6.421], [-1.258, 2.18, 6.421], [-3.776, 2.179, 6.419], [0.001, -0.001, 6.42], [-10.07, -0.0, 6.42], [-8.811, 2.179, 6.419], [-7.553, -0.001, 6.422], [-5.034, -0.001, 6.42], [-6.294, 2.18, 6.42], [-3.778, 2.179, 7.966], [-2.517, 0.0, 7.967], [-11.329, -2.18, 7.966], [-1.261, 2.18, 7.968], [-10.072, 0.001, 7.966], [-8.813, 2.18, 7.965], [-7.554, -0.002, 7.968], [-6.295, 2.18, 7.966], [-5.035, 0.001, 7.966], [-5.036, 2.908, 8.464], [-2.52, 2.907, 8.466], [-7.555, -1.456, 8.466], [-3.776, 0.726, 8.465], [-8.812, 0.727, 8.464], [-0.001, 2.907, 8.463], [-10.07, -1.452, 8.464], [-1.258, 0.726, 8.466], [-6.294, 0.726, 8.464], [-2.519, 2.905, 9.835], [-5.037, 2.901, 9.832], [-7.554, 2.901, 9.834], [-8.812, 0.731, 9.832], [0.001, 2.907, 9.83], [-3.776, 0.729, 9.833], [-10.073, -1.454, 9.831], [-1.262, 0.73, 9.833], [-6.294, 0.731, 9.831], [-4.89, 1.744, 13.285], [-0.303, 1.735, 13.262], [-2.547, -0.448, 13.278], [-7.224, -0.47, 13.284], [-9.46, 1.71, 13.268], [-2.612, 1.801, 14.896], [-0.348, 3.981, 14.937], [-4.883, -0.38, 14.877], [-7.153, 1.793, 14.907], [-9.417, -0.386, 14.942], [-7.148, -0.352, 16.621], [-4.881, 1.83, 16.593], [-0.348, 1.829, 16.65], [-9.414, 1.828, 16.656], [-2.615, -0.351, 16.612], [-9.408, -0.335, 18.415], [-7.139, 1.847, 18.395], [-2.62, 1.842, 18.386], [-0.353, 4.023, 18.412], [-4.879, -0.334, 18.375], [-0.339, 1.858, 20.134], [-9.412, 1.856, 20.138], [-4.877, 1.857, 20.098], [-2.604, -0.321, 20.109], [-7.15, -0.325, 20.117], [-2.61, 1.872, 21.87], [-0.342, 4.052, 21.918], [-7.14, 1.872, 21.882], [-4.876, -0.308, 21.848], [-9.407, -0.308, 21.926]]}}], "notes_on_the_results": {"notes": ["the relaxation of cell 4 stopped before it had settled, so those values aren't a fully relaxed interface's", "at electron barriers under 0.36 eV the Fermi level is inside r²SCAN's own conduction band, whose electrons may hold the barrier up"]}, "run_times": ["structure search with the learned potential PET-MAD, 4 runs (170 to 234 atoms): 1,024 to 2,744 s each on 16 vCPUs (AMD EPYC, Intel Xeon).", "r²SCAN relaxation in our DFT code, 4 runs (170 to 234 atoms): 445 to 1,457 s each on 16 vCPUs (AMD EPYC, Intel Xeon).", "r²SCAN single point in our DFT code, 4 runs (170 to 234 atoms): 763 to 1,091 s each on 16 vCPUs (AMD EPYC, Intel Xeon)."]}